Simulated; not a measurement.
{"formula": "W2Ru3Ir3", "space_group": "Pm", "property": "Bader charges", "method": {"name": "r²SCAN, with Bader's analysis of the density", "program": "our DFT code", "known_error": "In our tests on over 100 crystals, our DFT code's and VASP's mean charges of an element differed by 0.01 e in the median, and by about 0.3 e at most, in perchlorates, where our DFT code's match a calculation with all the electrons."}, "notes": ["Sites are numbered by element in the order of the structure's list, and are given only where an element's atoms differ by 0.05 e or more.", "A Bader charge is not an oxidation state: in a salt it's usually smaller, and in an alloy it also counts how the atoms share the space.", "Our own script averages the atoms' charges, and gives any maximum of the density on a bond between two like atoms of a non-metal or metalloid to those atoms.", "Electrons between the atoms, as in an electride, count as an atom's unless the density has a maximum there.", "The values leave out spin–orbit coupling."], "values": {"mean_charges_e": {"W": 1.15, "Ru": -0.11, "Ir": -0.66}, "charges_of_unlike_sites_e": {"Ru1": -0.08, "Ru2": -0.16, "Ru3": -0.09, "Ir1": -0.69, "Ir2": -0.6, "Ir3": -0.69}, "mean_basin_volumes_Å3": {"W": 12.5, "Ru": 13.7, "Ir": 15.9}}, "structure": {"cell": {"a": 5.466, "b": 4.367, "c": 5.484, "beta": 119.74}, "sites": [["W", "1a", 0, 0, 0], ["W", "1b", 0.3325, 0.5, 0.6722], ["Ru", "1a", 0.5013, 0, 0.0058], ["Ru", "1a", 1, 0, 0.5057], ["Ru", "1b", 0.8356, 0.5, 0.6695], ["Ir", "1a", 0.5024, 0, 0.5039], ["Ir", "1b", 0.3366, 0.5, 0.1701], ["Ir", "1b", 0.8333, 0.5, 0.1703]], "relaxed_in": "r²SCAN", "starting_structure": "a calculated one from the Open Quantum Materials Database"}, "ground_state": {"method": "r²SCAN", "program": "our DFT code", "energy_above_hull_meV_per_atom": 0, "magnetic_order": "none"}, "run_times": {"this_property": ["Our DFT code, r²SCAN single point with Bader charges (8 atoms, 768 k-points): 21 s on 16 vCPUs (AMD EPYC)."]}}